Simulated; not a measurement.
{"formula": "MoSi2", "space_group": "I4/mmm", "property": "optical response and colour of a metal", "method": {"name": "r²SCAN", "program": "dft", "known_error": "In our tests on 21 metals, its reflectance near 633 nm missed the measured one by 4 percentage points in the median, but by 19 to 28 in copper, TiN and AuAl₂, and in an earlier test by 38 in VN."}, "notes": ["The spectrum is that of independent particles, without local fields or spin–orbit coupling. The free electrons' damping isn't calculated, but taken as 0.1 eV. The transitions between bands are smeared by 0.1 eV, and their lifetimes, which would smooth peaks and dips, are left out.", "A reflectance is a flat surface's at normal incidence, and the colour is that of its mirror reflection in daylight. They and ε are means over polarisations. The film is free-standing and has that mean ε, and the sunlight is AM1.5G. The sphere is far smaller than the wavelength, and a value for a range is a mean over photon energy.", "The lowest plasmon is taken as the first energy at which ε₁ rises through zero with an ε₂ under 2, or under 5 if that zero is sharp."], "values": {"unscreened_plasma_energy_of_free_electrons_eV": 2.31, "least_unscreened_plasma_energy_over_polarisations_eV": 2.14, "polarisation_of_plasmon_and_onset": "along c", "lowest_plasmon_eV": null, "interband_onset_eV": 0.78, "reflectance_percent": {"450 nm": 52, "550 nm": 46, "633 nm": 44, "650 nm": 44}, "permittivity_at_633_nm": {"ε1": 23, "ε2": 6.9}, "interband_ε2": {"0.5 eV": 2.2, "0.75 eV": 2.9, "1 eV": 3.5, "1.25 eV": 5.1, "1.5 eV": 6.2, "2 eV": 6.9, "3 eV": 24, "5 eV": 20}, "colour_CIELAB": {"L*": 74, "a*": 0, "b*": -6, "C*": 6}, "sunlight_absorbed_by_an_opaque_piece_percent": 56, "daylight_through_a_10_nm_film_percent": 26, "width_of_hyperbolic_range_eV": 0.0, "absorption_of_a_small_sphere_in_water_um2_per_um3": {"400 to 700 nm": 3.0, "700 to 1350 nm": 1.3}, "mean_interband_ε2_from_800_to_2500_nm": 4.1}, "structure": {"cell": {"a": 3.202, "c": 7.819}, "sites": [["Mo", "2a", 0, 0, 0], ["Si", "4e", 0, 0, 0.3353]], "relaxed_in": "r²SCAN", "starting_structure": "a measured one from the Crystallography Open Database"}, "ground_state": {"method": "r²SCAN", "program": "dft", "energy_above_hull_meV_per_atom": 0, "magnetic_order": "none"}, "notes_on_the_results": {"notes": ["The free electrons' plasma energy is 2.31 eV (2.1 across c and 2.6 along c). The plasmon is given for light polarised along c, where the crystal conducts best. That polarisation's ε₁ first rises through zero at 0.49 eV, but with an ε₂ of 5.6 that is too damped to count as a plasmon. That polarisation has no plasmon up to 20 eV.", "Up to 8 eV, the mean ε₂ of the transitions between bands has local peaks of 24 at 3.0 eV, 32 at 4.4 eV and 24 at 6.2 eV. For light polarised along c, the ε₂ of the transitions between bands first reaches 1 at 0.78 eV.", "At 633 nm, depending on the polarisation, it reflects 41% across c and 50% along c, a contrast of 9 points.", "The absorption of a small sphere of it in water has no strong, clear peak between 0.5 and 5 eV, but rises to 27 μm² per μm³ by 5 eV. The sphere's plasmon needs ε₁ near −3.5 and a small ε₂.", "From 4.45 eV to 5.10 eV, ε₁ is negative for one polarisation and positive for another, and that is the widest of several such stretches. But to count as hyperbolic it has to be larger in size than ε₂ in both, and no such range is 0.05 eV wide. Within that stretch it comes nearest at 4.75 eV, where ε is 2.4 + 27i across c and −1.7 + 19i along c."]}, "run_times": {"this_property": ["r²SCAN single point with independent-particle optics (3 atoms, 1,600 k-points, 19 empty bands): 3.2 min on 4 vCPUs (AMD EPYC)."]}}